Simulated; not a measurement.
{"formula": "AuSCl5", "space_group": "P2_1/c", "property": "Bader charges", "method": {"name": "r²SCAN+rVV10, with Bader's analysis of the density", "program": "our DFT code", "known_error": "In our tests on over 100 crystals, our DFT code's and VASP's mean charges of an element differed by 0.01 e in the median, and by about 0.3 e at most, in perchlorates, where our DFT code's match a calculation with all the electrons."}, "notes": ["Sites are numbered by element in the order of the structure's list, and are given only where an element's atoms differ by 0.05 e or more.", "A Bader charge is not an oxidation state: in a salt it's usually smaller, and in an alloy it also counts how the atoms share the space.", "Our own script averages the atoms' charges, and gives any maximum of the density on a bond between two like atoms of a non-metal or metalloid to those atoms.", "The values leave out spin–orbit coupling.", "The remaining notes are on the crystal's structure and ground state.", "In a crystal of molecules, the gap in r²SCAN+rVV10 was typically 35 to 45% narrower than by G₀W₀ in our tests."], "values": {"mean_charges_e": {"Au": 0.76, "S": 0.63, "Cl": -0.28}, "charges_of_unlike_sites_e": {"Cl1": -0.39, "Cl2": -0.39, "Cl3": -0.13, "Cl4": -0.37, "Cl5": -0.1}, "mean_basin_volumes_Å3": {"Au": 21.3, "S": 16.6, "Cl": 28.8}}, "structure": {"cell": {"a": 8, "b": 8.081, "c": 12.798, "beta": 116.1}, "sites": [["Au", "4e", 0.0896, 0.1739, 0.1554], ["S", "4e", 0.236, 0.2273, 0.0354], ["Cl", "4e", 0.0761, 0.617, 0.2399], ["Cl", "4e", 0.179, 0.6514, 0.5186], ["Cl", "4e", 0.2468, 0.024, 0.5457], ["Cl", "4e", 0.3559, 0.2096, 0.323], ["Cl", "4e", 0.506, 0.1667, 0.1209]], "relaxed_in": "r²SCAN+rVV10", "starting_structure": "a measured one from the Crystallography Open Database"}, "ground_state": {"method": "r²SCAN+rVV10", "program": "our DFT code", "energy_above_hull_meV_per_atom": 0, "magnetic_order": "none"}, "notes_on_the_results": {"notes": ["The basins leave out 2% of the cell, where the density is under 0.001 electrons per bohr³."]}, "run_times": {"this_property": ["Our DFT code, r²SCAN+rVV10 single point with Bader charges (28 atoms, 60 k-points): 32 s on 16 vCPUs (Intel Xeon)."]}}